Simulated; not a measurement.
{"material": "amorphous Zr₈₄Al₁₆ oxide", "nominal_atomic_percent": {"Al": 5.48, "O": 65.75, "Zr": 28.77}, "how_its_cells_were_made": "The learned potential PET-MAD-S 1.6 cooled 6 melts of about 101 atoms (starting temperature 3400 to 4200 K) at 75 to 93 K/ps, with its pressure corrected to DFT's, to 45% of their starting temperature, and then to 300 K in a few ps. VASP, in r²SCAN+rVV10 without spin, then relaxed each glass's atoms and volume at 0 K. Springs kept the hot anions from pairing. So fast a quench leaves more disorder than a real glass has, and the composition may really crystallise or unmix.", "cell": "Number 5 of 6. One cell's values scatter about the glass's.", "atoms_in_the_cell": {"Al": 6, "O": 67, "Zr": 29}, "structure": {"method": "A learned potential's quench, last relaxed in r²SCAN+rVV10 by our DFT code.", "cubic_cell_side_angstrom": 10.781, "positions_angstrom": {"Al": [[8.25, 3.63, 2.36], [10.63, 4.67, 3.8], [0.61, 7.73, 4.44], [5.13, 6.51, 10.22], [2.48, 5.11, 8.01], [4.54, 8.46, 1.77]], "O": [[2.37, 6.86, 7.51], [10.77, 10.74, 2.94], [6.86, 2.88, 1.48], [1.65, 9.38, 7.67], [5.89, 0.12, 0.53], [3.72, 9.78, 4.81], [7.82, 0.1, 2.94], [2.14, 7.88, 10.74], [9.4, 0.07, 7.92], [2.03, 1.11, 1.96], [4.97, 1.19, 3.2], [8.74, 10.13, 5.37], [5.73, 2.79, 5.55], [9.3, 0.15, 0.16], [3.86, 1.33, 7.19], [6.13, 10.73, 5.59], [2.97, 3.45, 8.66], [2.33, 1.1, 4.45], [9.47, 3.22, 7.84], [1.65, 4.33, 6.43], [3.77, 10.6, 9.74], [8.16, 7.71, 3.61], [3.99, 3.06, 1.86], [6.29, 7.14, 9.03], [0.16, 2.87, 4.09], [2.98, 2.06, 10.66], [5.26, 2.87, 9.6], [3.7, 5.74, 9.53], [7.34, 5.41, 2.52], [4.61, 8.44, 7.57], [8.13, 6.67, 7.38], [0.85, 1.85, 7.88], [7.65, 3.13, 3.93], [10.31, 6.45, 3.79], [3.57, 3.13, 4.61], [9.54, 4.64, 5.41], [0.1, 0.85, 5.63], [3.82, 6.92, 2.19], [8.72, 5.21, 10.11], [8.08, 7.7, 0.51], [1.94, 4.78, 0.76], [3.51, 9.86, 1.91], [4.52, 6.92, 5.36], [10.1, 8.08, 8.88], [5.8, 8.51, 2.96], [10.67, 6.56, 0.85], [9.28, 2.02, 2.09], [1.28, 9.31, 5.1], [0.87, 0.46, 10.0], [9.74, 4.57, 2.17], [1.21, 8.26, 2.8], [6.82, 7.89, 5.58], [8.69, 1.89, 5.82], [10.74, 2.75, 10.75], [6.85, 2.14, 7.64], [8.11, 2.18, 10.08], [1.68, 4.8, 3.49], [4.19, 4.98, 6.93], [4.79, 5.0, 3.67], [6.9, 10.05, 8.53], [6.91, 5.45, 5.36], [5.03, 8.13, 0.13], [5.71, 5.02, 0.14], [0.93, 5.52, 9.05], [10.26, 7.94, 5.9], [6.56, 4.58, 7.87], [2.07, 6.93, 4.98]], "Zr": [[7.65, 0.94, 0.99], [0.04, 4.76, 10.66], [9.93, 1.59, 9.14], [7.55, 0.39, 7.01], [3.75, 3.98, 10.68], [1.91, 6.79, 1.57], [10.67, 9.9, 6.58], [5.24, 9.37, 9.26], [4.27, 0.95, 5.18], [9.42, 1.09, 4.04], [7.66, 3.57, 6.13], [4.87, 3.11, 7.58], [0.1, 0.95, 1.09], [3.17, 5.24, 5.07], [1.27, 7.72, 8.98], [0.09, 2.93, 6.36], [8.45, 7.14, 9.4], [5.58, 3.16, 3.37], [3.01, 8.37, 6.19], [7.07, 9.53, 4.23], [8.89, 6.66, 1.98], [7.05, 3.82, 9.77], [2.49, 1.22, 8.92], [2.02, 10.18, 3.37], [5.94, 6.6, 7.0], [6.0, 6.59, 3.78], [8.76, 6.69, 5.46], [2.22, 2.78, 3.23], [4.11, 0.88, 1.11]]}}, "density": {"method": "The volume that VASP's r²SCAN+rVV10 gave after the learned potential's quench.", "known_error": "It was 4% from the measured density (root mean square) in 45 oxide glasses and dense films.", "g_per_cm3": 5.14}, "thermal_conductivity": {"method": "Calculated by the harmonic theory of Allen and Feldman, in r²SCAN+rVV10 without spin, by our plane-wave PAW DFT code. That relaxed the cell's atoms again at its volume, to 0.003 eV/Å, and found its force constants by perturbation theory, at 500 eV and Γ. They were interpolated to 4×4×4 wavevectors, with the long-ranged forces of the Born charges. A mode's diffusivity sums its couplings to the others by the heat flux, and we gave that sum's delta function a Gaussian's standard deviation of 1.2 meV, which is four spacings of the lower half of the modes. The modes have Bose–Einstein statistics, and the structure is frozen at every temperature. Anharmonicity, the long free paths of sound waves, any electrons' heat and a film's interfaces are left out.", "known_error": "It usually reads low, and it failed its check on films. For about 55 bulk oxide glasses at room temperature, it gave a median 0.8 of the measured value, and 0.65 to 1.1 for eight in ten. About a quarter of those were measured as diffusivities, which we multiplied by our own heat capacities. For 19 oxide and nitride films the median was 0.8 too, but that range was 0.5 to 1.6, and it predicted the changes between one laboratory's films no better than assuming none. In–Zn and In–Ga–Zn oxides read 0.45 to 0.75, and no oxide of Hf or Zr could be checked. Other temperatures are nearly unchecked, and the cold values can be much lower still, as Si₃N₄'s was at 100 K.", "cautions": ["Some of these results are doubtful; see the notes after them."], "at_300_k_w_per_m_k": 0.991, "along_x_y_and_z_at_300_k_w_per_m_k": [1.04, 0.913, 1.02], "by_temperature_w_per_m_k": {"100 K": 0.455, "150 K": 0.659, "200 K": 0.808, "250 K": 0.915, "300 K": 0.991, "400 K": 1.09, "500 K": 1.14, "600 K": 1.17}, "notes_on_the_results": {"cautions": ["In this cell, some interpolated modes away from Γ are imaginary, and are left out."]}}, "dielectric_response": {"method": "Perturbation theory in r²SCAN+rVV10 by our DFT code, on a shifted 2×2×2 mesh, with the ions' part from the harmonic modes at Γ. One soft mode can dominate that part in a cell.", "known_error": "These weren't themselves checked against measurements. In 356 oxide cells both constants were a median 2% above those of a method in VASP, whose static constant erred by about 25% against measured oxides. That one was 1.6 to 1.8 times too high for five of nine films with much La or Zr, and only 0.4 to 0.6 of the four highest measured constants, those of Nb₂O₅, SrTa₂O₆, LaLuO₃ and a bismuth borate.", "electronic_dielectric_constant": 4.4, "static_dielectric_constant": 24.1, "mean_born_charges_e": {"Al": 2.97, "O": -2.45, "Zr": 5.05}}, "run_times": ["r²SCAN+rVV10 relaxation, perturbation theory with a field and Allen–Feldman sums in our DFT code (102 atoms): 573 s on 16 vCPUs (AMD EPYC)."]}